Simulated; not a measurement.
{"formula": "Ba2Sr5Sb3O2", "space_group": "I4/mmm", "property": "magnetic ground state among collinear orders", "method": {"name": "r²SCAN+rVV10", "program": "dft", "known_error": "On metals with no moment on V to Ni or in an f shell in our tests, it told rightly whether a magnet has a net moment or is an antiferromagnet in 4 of 7, gave moments to 7 of 18 that have no magnetic order, and made weak magnets' moments several times too large. Its competing phases and elements may have used any of our builds. Put on one zero, their energies agreed within 0.13 meV per atom in nine of ten, but about one magnetic run in fifty ended in another state."}, "notes": ["The moments are spins alone, and a site's is that within a sphere whose radius is about 0.4 of its atom's shortest bond.", "The values with spin–orbit coupling rest on a further run, with no atom moved and the spins started along c. All the others leave it out.", "The polarisation is averaged over about 0.1 eV."], "caution": "Some of these results are doubtful; see the notes after them.", "structure": {"cell": {"a": 5.034, "c": 28.568}, "sites": [["Ba", "4e", 0, 0, 0.2032], ["Sr", "2a", 0, 0, 0], ["Sr", "8g", 0, 0.5, 0.094], ["Sb", "2b", 0, 0, 0.5], ["Sb", "4e", 0, 0, 0.3272], ["O", "4e", 0, 0, 0.0862]], "relaxed_in": "r²SCAN+rVV10", "starting_structure": "a calculated one from the Alexandria database"}, "values": {"magnetic_order": "ferromagnetic", "kind_of_order_is_decided_in_this_method": false, "net_moment_μB_per_formula_unit": 0.64, "magnetisation_T": 0.021, "site_moments_μB": {"Ba": 0.07}, "spin_polarisation_at_fermi_level_percent": 64, "with_spin_orbit": {"net_spin_moment_μB_per_formula_unit": 0.74}, "without_it_on_the_same_k_points": {"net_spin_moment_μB_per_formula_unit": 0.74}, "list_of_orders": [{"order": "parallel spins", "energy_meV_per_magnetic_atom": 0}, {"order": "no moments", "energy_meV_per_magnetic_atom": 14.4}]}, "ground_state": {"method": "r²SCAN+rVV10", "program": "dft", "energy_above_hull_meV_per_atom": 32}, "notes_on_the_results": {"notes": ["By their coarse meshes of k-points, the list's energies can be several meV off.", "The magnetic order is undecided, since no order with opposed spins was tried. The values are for parallel spins. DFT often gives a metal weak moments that the real one lacks, so this one's may not be real.", "This is the lowest state found from two collinear starts. The list's distances and energies, per Ba, are from rougher runs with fewer k-points, on the structure relaxed from parallel spins. With the two compared states relaxed and with the full k-points, the best other state lies 4.8 meV per Ba higher. Most of the moment lies outside the spheres of the atoms that count as magnetic, so these energies aren't couplings between those atoms' spins."]}}